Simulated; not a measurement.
{"formula": "CuAl", "space_group": "C2/m", "property": "dilute substitutional solute", "of": {"solute": "Ca"}, "method": {"name": "r²SCAN supercell, relaxed in a fixed cell and corrected for its strain", "program": "dft", "known_error": "In pure non-magnetic metals, plain r²SCAN missed 22 measured heats of solution by 0.13 eV on average and up to 0.5, 32 changes of volume by 0.6 Å³ and up to 3.8, with transition metals' the worst, and 18 bindings with a vacancy by 0.07 eV and up to 0.2, and all three heats at saturation were 0.3 to 0.7 eV too high; no compound was checked."}, "notes": ["One atom of Ca took the place of one of Al or Cu in a supercell of 80 atoms that repeats every 10.6 Å, and the atoms were relaxed in the fixed cell. Each of six unlike sites was calculated.", "An element's sites are numbered in the order in which the structure lists them."], "values": {"replaces": "Al", "site": ["Al", "4i", 0.1557, 0, 0.8499], "heat_of_solution_from_its_element_eV": 0.62, "chemical_potential_of_the_replaced_atom_for_that_heat_from_its_element_eV": -0.26, "heat_of_solution_at_saturation_eV": 2.13, "change_of_volume_Å3_per_solute_atom": 13.8}, "structure": {"cell": {"a": 11.989, "b": 4.064, "c": 6.859, "beta": 124.98}, "sites": [["Cu", "2a", 0, 0, 0], ["Cu", "4i", 0.1088, 0, 0.4455], ["Cu", "4i", 0.2579, 0, 0.2753], ["Al", "2d", 0, 0.5, 0.5], ["Al", "4i", 0.1557, 0, 0.8499], ["Al", "4i", 0.3773, 0, 0.7591]], "relaxed_in": "r²SCAN", "starting_structure": "a measured one from the Crystallography Open Database"}, "ground_state": {"method": "r²SCAN", "program": "dft", "energy_above_hull_meV_per_atom": 0, "magnetic_order": "none"}, "notes_on_the_results": {"notes": ["Its heat of solution on Al2 is 0.62 eV, counted from fcc Ca (space group Fm-3m). That is for the growth of the host that favours the solute most, with a chemical potential, counted from the element at 0 K, of −0.26 eV for Al, in equilibrium with solid Cu₉Al₄ from the Materials Project. The heat would be 1.05 eV on Al3, 1.59 eV on Al1, 2.20 eV on Cu2, 2.64 eV on Cu3 and 3.06 eV on Cu1, in the growth that favours each. So those differences needn't be site preferences. The Ca prefers the site of Al2 to that of Cu2 by 1.68 eV where the host is grown poorest in Al, and the site of Al2 to that of Cu2 by 1.48 eV where it is poorest in Cu. At saturation the heat on Al2 is 2.13 eV, with chemical potentials, counted from the elements at 0 K, of −1.41 eV for Ca and −0.16 eV for Al, in equilibrium with solid CaCu₆Al₅ (structure by analogy). That heat depends on how stable solid CaCu₆Al₅ really is, for which only a predicted structure was used. The higher the heat at saturation, the less dissolves.", "With the Ca on Al2, relaxing moves the nearest atoms: 6 Cu by 0.03 to 0.46 Å outwards; 4 Al by 0.03 to 0.29 Å outwards. The Ca ends 0.27 Å off the site, and as nearest neighbours has 6 Cu at 2.62 to 2.87 Å and 4 Al at 3.03 to 3.09 Å. By the cell's stress and the host's bulk modulus, each atom of Ca would swell the crystal by 13.8 Å³, or 101% of a mean atom's volume. For the fixed cell's strain, 0.05 eV has been taken off its energy there. For a large misfit, larger cells changed the heats by up to 0.2 eV in our three tests, and may change them by more. This state has no moments, and no run started with one on the solute.", "On Al3 the Ca would change the volume by +14.5 Å³, and has 8 Cu at 2.60 to 3.01 Å and 3 Al at 2.96 to 3.08 Å. On Al1 it would change the volume by +15.0 Å³, and has 6 Cu at 2.55 to 2.71 Å and 6 Al at 3.00 Å. On Cu3 it would change the volume by +20.0 Å³, ends 1.64 Å off the site, and has 5 Cu at 2.58 to 3.06 Å and 3 Al at 2.81 to 2.93 Å.", "With the Ca on Cu2, a check fails. One Al lies 7.1 Å away, about as far as the supercell reaches, yet its bond to one Al, which is 5.2 Å from the defect, goes from 2.90 to 3.51 Å. So the distortion may be that of the defect and its copies together, and a lone one's may differ. That bears only on a much dearer site's figure.", "No site between the atoms was calculated. Each cell was relaxed again after the Ca had been pushed 0.3 Å off its place, so that no symmetry could hold it. That lowered the cell's energy by 0.87 eV for the lone Ca on Cu3 and 0.07 eV for the lone Ca on Cu1, and the results above are for those forms. A lower form may still have been missed. Zero-point motion and the entropy of vibrations are left out."]}, "run_times": {"this_property": ["Choice of a supercell: 3 s on 16 vCPUs (AMD EPYC).", "r²SCAN single point (10 atoms, 1,176 k-points): 2.4 min on 4 vCPUs (Intel Xeon 6975P-C).", "r²SCAN single point, 18 runs: from 34 s (10 atoms, 1,176 k-points) to 7.5 min (80 atoms, 147 k-points) on 16 vCPUs (AMD EPYC), summing to 52 min.", "r²SCAN relaxation in a fixed cell, 20 runs (80 atoms, 16 k-points): from 45 s (4 steps) to 3.8 min (12 steps) on 16 vCPUs (AMD EPYC), summing to 33 min.", "Together these used 23 vCPU-hours.", "Its runs, timed or not, include those on the perfect crystal, but not any shared ones behind its elements' energies and its competing phases."]}}